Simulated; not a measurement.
{"material": "amorphous SiO₂/largely crystalline HfO₂ with an oxide layer of 75% Ta and 25% Dy", "family": "dipole layers between amorphous silica and largely crystalline hafnia", "design": {"dopant": "Dy", "codopant": "Ta", "share": 75}, "added_cations_1e14_per_cm2": {"Dy": 1.81, "Ta": 5.44}, "method": "Learned potentials made this structure. NEP89 quenched the two films, and PET-MAD relaxed them, and then, with every mass set to 25 u, melted the middle of the stack at 5000 K, held it at 3200 K for 4.5 ps, cooled it to 1400 K in 9 ps and then to 100 K, and relaxed it. r²SCAN in our DFT code at 500 eV (PAW, Γ point, dipole correction) then relaxed it for up to 12 steps, towards 0.12 eV/Å. Atoms tagged 0 stayed where the potentials put them, and those tagged 2 moved as one body. The undoped stacks' and crystalline oxides' values were calculated beforehand in our DFT code, with the same PAW files. A threshold shift is the vacuum step of a blank, which is the same stack with a layer of HfO₂, less this stack's. The learned potential is poor for open 4f shells, so it melted Y in place of Dy, and only the DFT relaxation tells the two apart. There Dy is trivalent, with its 4f electrons held in the core, so their levels are left out of the gap.", "check_against_measurements": "This method missed its check: for six elements, differences between mean shifts were 0.32 V off, where 0.25 was allowed and predicting no change gives 0.44. That supports a large change's direction, and not its size. The other quantities are unchecked. Measured with Dy alone, in other stacks: about −0.25 V from a 1 nm cap, of which an unknown share reached the interface (Van Elshocht et al., Journal of Vacuum Science and Technology B 27, 209, 2009).", "limits": "There is no silicon channel, gate metal or fixed charge, and the layer was put at the interface by hand. The potentials have no explicit long-range electrostatics. PET-MAD's energies favour large dipoles more than r²SCAN's do, so it probably exaggerates differences between layers. The slab's free faces can set its gap. The melt's height is fixed by an assumed volume for each oxide, which the added thickness mostly repeats.", "note": "This is one small glass. Its step scatters from glass to glass by 0.6 to 1.2 V, depending on the layer, so only the mean of many is a prediction. A state's shares are as our DFT code divides it among the atoms, and another division would give other shares.", "caution": "Some of these results are doubtful; see the notes after them.", "zero_of_the_shifts": "The blank only adds HfO₂ to HfO₂, which should shift nothing, yet its vacuum step lies 0.26 ± 0.05 V from that of the stack with no layer, for an unknown cause. So the zero of these shifts is unsure by about that much, and those from the blank were mostly more negative than the measured ones. This layer's mean shift is negative from the blank and positive from the stack with no layer, so the calculation doesn't show which way it moves a threshold.", "threshold_shift_of_all_cells_V": {"mean": -0.129, "standard_error": 0.079, "cells": 127, "mean_from_the_stack_with_no_layer": 0.136}, "r2SCAN": {"vacuum_step_hafnia_less_silica_eV": -2.154, "slab_gap_eV": 3.87, "highest_filled_state_shares": {"O": 0.95, "Si": 0.03, "Hf": 0.0, "Dy": 0.02, "Ta": 0.01}, "lowest_empty_state_shares": {"O": 0.36, "Si": 0.0, "Hf": 0.13, "Dy": 0.0, "Ta": 0.5}, "threshold_shift_V": 0.609, "largest_force_left_eV_per_angstrom": 0.117, "dopants": {"Dy": {"effective_coordination_number": 5.63, "oxygen_bond_angstrom": 2.256, "share_of_its_oxygens_on_Si": 0.27, "share_of_its_oxygens_on_Hf": 0.36}, "Ta": {"effective_coordination_number": 4.79, "oxygen_bond_angstrom": 1.931, "share_of_its_oxygens_on_Si": 0.44, "share_of_its_oxygens_on_Hf": 0.28}}, "Si_O_Si_bridges": 41, "oxygens_on_one_Si": 14, "O_O_bonds": 0}, "structure_from_the_learned_potentials": {"cell_angstrom": [10.5, 10.5, 30.0], "elements": "O Si Si Si O O O Si O O O O O O O Si O O Si Si O O Si O O Si O O Si O Si O Si O Si O O O Si O O O O O Si Si O O O Si O O O O Si O O Si O O O O O Si O Si O Si Si Si O O O O O Hf O Hf O O Hf Hf Hf Hf Hf O O O Hf O O O O Hf O Hf O O O O O O O O O O O O O Hf O Hf Hf O Hf Hf O O O O Hf Hf O O O Hf O O Hf O Hf Hf Hf O O O Hf O O O O Hf O O Dy O Ta O O Dy O Ta O O O O O Ta O O O Ta O O O Ta O O O Ta", "tags": "11101010011010101100010010001110100001111110111101101010100001010011101011112111111121212122222122121222122212212221111121112221112222112212212111111111111111111111111111", "positions_angstrom": [[0.748, 8.453, 10.674], [7.724, 9.12, 10.342], [1.912, 9.582, 10.909], [6.634, 8.382, 7.612], [6.598, 3.606, 16.474], [3.826, 2.789, 8.927], [1.839, 4.286, 13.183], [9.465, 2.589, 8.38], [0.504, 2.255, 7.916], [0.345, 2.791, 14.823], [1.458, 0.398, 10.031], [0.215, 10.23, 7.874], [6.888, 9.883, 11.491], [9.564, 5.928, 6.192], [3.306, 8.7, 10.747], [0.152, 10.073, 6.238], [9.107, 3.96, 16.424], [4.46, 4.18, 10.872], [8.408, 1.641, 5.943], [4.251, 2.934, 7.387], [5.741, 6.997, 7.614], [3.687, 1.728, 11.334], [5.97, 5.375, 7.535], [7.142, 5.053, 6.471], [6.848, 4.769, 11.67], [5.689, 0.572, 6.205], [8.088, 7.968, 7.069], [10.138, 7.206, 8.503], [0.304, 3.222, 10.939], [8.498, 7.659, 10.634], [5.784, 5.059, 10.474], [8.391, 1.663, 7.578], [3.419, 3.028, 10.43], [6.766, 9.087, 9.054], [2.854, 0.858, 6.251], [1.548, 0.157, 5.579], [4.211, 0.313, 5.535], [0.38, 2.304, 12.278], [9.873, 8.206, 9.842], [0.986, 5.101, 16.026], [5.253, 6.589, 10.641], [6.13, 8.649, 15.664], [1.821, 3.273, 10.329], [4.683, 4.481, 7.088], [7.091, 9.92, 15.622], [6.105, 9.859, 12.923], [7.285, 10.182, 14.004], [9.635, 2.572, 10.001], [3.076, 2.492, 6.326], [1.293, 2.794, 13.533], [9.151, 9.724, 9.782], [6.43, 4.784, 8.971], [8.441, 9.89, 16.549], [9.149, 4.119, 7.983], [6.441, 4.911, 13.238], [2.651, 0.53, 7.861], [5.344, 8.444, 13.041], [9.586, 7.378, 6.97], [9.504, 0.503, 5.544], [8.792, 3.213, 5.544], [6.974, 1.133, 5.354], [0.464, 6.562, 13.204], [6.045, 9.573, 6.699], [1.174, 5.514, 12.271], [5.433, 1.809, 7.242], [8.686, 4.574, 6.49], [2.27, 10.229, 12.37], [0.155, 3.714, 16.149], [3.369, 0.898, 12.678], [1.196, 0.878, 8.495], [9.825, 0.36, 18.789], [10.424, 8.464, 6.072], [8.25, 2.811, 21.027], [5.946, 6.078, 15.915], [1.299, 2.77, 20.809], [8.274, 6.747, 19.15], [10.063, 1.398, 22.83], [3.047, 4.118, 20.479], [6.632, 8.066, 19.063], [8.274, 5.318, 20.676], [4.902, 1.505, 19.353], [10.067, 4.238, 20.535], [10.044, 9.488, 20.509], [6.615, 9.419, 20.536], [6.563, 5.177, 24.219], [1.128, 8.05, 20.953], [4.814, 9.129, 24.583], [4.782, 2.794, 20.977], [4.814, 7.761, 23.113], [8.349, 0.119, 20.868], [3.059, 3.926, 22.633], [6.563, 6.645, 22.824], [10.066, 3.926, 22.636], [10.062, 5.175, 24.222], [3.061, 1.397, 22.828], [8.216, 1.558, 19.435], [4.81, 3.88, 24.584], [1.316, 9.126, 24.585], [9.917, 8.279, 18.811], [10.062, 6.645, 22.829], [4.894, 8.077, 20.951], [1.315, 3.879, 24.596], [1.312, 1.068, 24.645], [8.313, 1.072, 24.644], [3.197, 7.448, 13.618], [8.309, 6.324, 24.642], [6.57, 3.924, 22.636], [4.814, 1.07, 24.637], [4.751, 5.319, 20.639], [4.814, 2.511, 23.112], [6.57, 9.174, 22.63], [1.079, 1.684, 18.9], [1.312, 7.76, 23.11], [1.312, 6.322, 24.643], [8.314, 7.762, 23.111], [1.297, 6.779, 19.329], [6.525, 2.794, 19.065], [4.452, 7.72, 17.384], [4.815, 0.154, 20.868], [0.033, 8.746, 15.438], [10.063, 10.422, 24.216], [3.127, 9.553, 20.606], [1.404, 0.083, 20.322], [6.282, 0.802, 16.049], [3.065, 6.646, 22.828], [6.565, 10.426, 24.215], [10.065, 9.175, 22.629], [6.591, 0.323, 19.028], [6.52, 4.237, 20.495], [1.104, 2.93, 17.254], [1.312, 2.513, 23.119], [8.315, 2.515, 23.117], [3.062, 10.422, 24.215], [8.318, 3.88, 24.594], [1.331, 10.43, 17.364], [6.535, 5.57, 18.849], [3.062, 5.174, 24.22], [6.567, 1.396, 22.825], [9.871, 2.816, 19.104], [4.815, 6.322, 24.646], [8.316, 9.129, 24.586], [4.932, 6.879, 19.209], [3.062, 9.174, 22.628], [3.021, 8.073, 19.296], [2.91, 4.369, 16.893], [3.396, 6.122, 15.711], [3.946, 7.29, 11.877], [8.4, 8.066, 20.918], [2.494, 6.127, 11.475], [1.438, 7.084, 14.989], [1.38, 5.311, 20.793], [10.246, 9.338, 17.099], [1.442, 7.822, 17.375], [10.126, 5.686, 19.036], [7.751, 5.261, 14.182], [3.156, 2.684, 18.93], [4.882, 0.48, 13.203], [5.692, 2.472, 15.384], [3.352, 8.966, 15.572], [3.679, 10.455, 18.572], [4.028, 2.719, 16.012], [7.63, 5.266, 16.088], [8.428, 6.618, 17.08], [5.962, 3.397, 13.746], [0.069, 4.789, 11.288], [4.729, 7.35, 15.078], [2.612, 1.853, 13.749], [5.243, 6.004, 13.419], [2.964, 5.519, 18.798], [3.016, 9.018, 17.382]]}, "structure_after_r2SCAN": {"cell_angstrom": [10.5, 10.5, 30.0], "elements": "O Si Si Si O O O Si O O O O O O O Si O O Si Si O O Si O O Si O O Si O Si O Si O Si O O O Si O O O O O Si Si O O O Si O O O O Si O O Si O O O O O Si O Si O Si Si Si O O O O O Hf O Hf O O Hf Hf Hf Hf Hf O O O Hf O O O O Hf O Hf O O O O O O O O O O O O O Hf O Hf Hf O Hf Hf O O O O Hf Hf O O O Hf O O Hf O Hf Hf Hf O O O Hf O O O O Hf O O Dy O Ta O O Dy O Ta O O O O O Ta O O O Ta O O O Ta O O O Ta", "tags": "11101010011010101100010010001110100001111110111101101010100001010011101011112111111121212122222122121222122212212221111121112221112222112212212111111111111111111111111111", "positions_angstrom": [[0.681, 8.47, 10.704], [7.744, 9.208, 10.315], [1.847, 9.592, 10.896], [6.634, 8.382, 7.612], [6.373, 3.422, 16.542], [3.826, 2.789, 8.927], [1.768, 4.313, 13.239], [9.465, 2.589, 8.38], [0.504, 2.255, 7.916], [0.279, 2.758, 14.816], [1.424, 0.421, 10.036], [0.215, 10.23, 7.874], [7.024, 10.117, 11.447], [9.564, 5.928, 6.192], [3.211, 8.71, 10.676], [0.152, 10.073, 6.238], [8.795, 3.875, 16.265], [4.417, 4.167, 10.879], [8.408, 1.641, 5.943], [4.251, 2.934, 7.387], [5.741, 6.997, 7.614], [3.594, 1.736, 11.303], [5.97, 5.375, 7.535], [7.142, 5.053, 6.471], [6.712, 4.807, 11.744], [5.689, 0.572, 6.205], [8.088, 7.968, 7.069], [10.138, 7.206, 8.503], [0.282, 3.231, 10.932], [8.467, 7.728, 10.644], [5.725, 5.054, 10.464], [8.391, 1.663, 7.578], [3.368, 3.043, 10.405], [6.766, 9.087, 9.054], [2.854, 0.858, 6.251], [1.548, 0.157, 5.579], [4.211, 0.313, 5.535], [0.398, 2.302, 12.264], [9.842, 8.217, 9.824], [0.628, 5.112, 16.035], [5.136, 6.56, 10.587], [5.686, 8.584, 15.583], [1.782, 3.314, 10.292], [4.683, 4.481, 7.088], [6.672, 9.859, 15.582], [6.066, 9.925, 12.757], [7.093, 10.05, 14.016], [9.616, 2.575, 10.003], [3.076, 2.492, 6.326], [1.262, 2.803, 13.543], [9.165, 9.749, 9.705], [6.43, 4.784, 8.971], [7.94, 9.854, 16.62], [9.149, 4.119, 7.983], [6.213, 4.961, 13.284], [2.651, 0.53, 7.861], [5.32, 8.541, 12.531], [9.586, 7.378, 6.97], [9.504, 0.503, 5.544], [8.792, 3.213, 5.544], [6.974, 1.133, 5.354], [0.371, 6.591, 13.184], [6.045, 9.573, 6.699], [1.12, 5.531, 12.291], [5.433, 1.809, 7.242], [8.686, 4.574, 6.49], [2.21, 10.231, 12.367], [-0.142, 3.692, 16.081], [3.305, 0.906, 12.64], [1.196, 0.878, 8.495], [9.278, 0.43, 18.896], [10.424, 8.464, 6.072], [7.701, 2.901, 21.124], [5.528, 5.853, 15.989], [0.725, 2.854, 20.913], [7.711, 6.794, 19.261], [9.496, 1.514, 22.937], [2.495, 4.201, 20.598], [6.087, 8.135, 19.186], [7.715, 5.399, 20.788], [4.342, 1.587, 19.446], [9.515, 4.312, 20.638], [9.483, 9.565, 20.594], [6.062, 9.512, 20.635], [5.996, 5.293, 24.326], [0.575, 8.143, 21.054], [4.247, 9.245, 24.69], [4.226, 2.885, 21.087], [4.247, 7.877, 23.22], [7.794, 0.212, 20.969], [2.491, 4.042, 22.74], [5.996, 6.76, 22.931], [9.499, 4.042, 22.743], [9.495, 5.291, 24.329], [2.494, 1.513, 22.935], [7.665, 1.636, 19.533], [4.243, 3.996, 24.691], [0.748, 9.241, 24.692], [9.371, 8.325, 18.9], [9.495, 6.761, 22.936], [4.337, 8.184, 21.066], [0.748, 3.995, 24.703], [0.745, 1.184, 24.752], [7.746, 1.188, 24.751], [3.151, 7.567, 13.664], [7.742, 6.439, 24.75], [6.003, 4.04, 22.743], [4.247, 1.186, 24.744], [4.184, 5.412, 20.786], [4.246, 2.627, 23.219], [6.003, 9.29, 22.737], [0.506, 1.752, 18.995], [0.745, 7.876, 23.217], [0.744, 6.438, 24.75], [7.746, 7.878, 23.218], [0.757, 6.842, 19.45], [5.961, 2.879, 19.181], [3.976, 7.74, 17.483], [4.251, 0.254, 20.968], [-0.459, 8.652, 15.525], [9.496, 10.538, 24.323], [2.578, 9.634, 20.698], [0.858, 0.162, 20.406], [5.808, 0.724, 15.924], [2.497, 6.762, 22.935], [5.998, 10.542, 24.322], [9.498, 9.291, 22.736], [6.038, 0.401, 19.123], [5.955, 4.314, 20.611], [0.654, 2.941, 17.321], [0.745, 2.629, 23.226], [7.748, 2.631, 23.224], [2.495, 10.538, 24.322], [7.751, 3.996, 24.701], [0.787, 10.43, 17.436], [5.958, 5.64, 18.994], [2.495, 5.29, 24.327], [5.999, 1.512, 22.932], [9.319, 2.908, 19.178], [4.247, 6.438, 24.753], [7.749, 9.245, 24.693], [4.382, 6.952, 19.347], [2.495, 9.29, 22.735], [2.49, 8.125, 19.408], [2.468, 4.367, 17.058], [2.966, 6.092, 15.817], [3.911, 7.351, 11.84], [7.852, 8.159, 21.021], [2.428, 6.156, 11.533], [1.127, 7.158, 15.024], [0.835, 5.393, 20.922], [9.748, 9.31, 17.158], [0.936, 7.824, 17.494], [9.585, 5.755, 19.176], [7.488, 5.337, 14.256], [2.607, 2.763, 19.054], [4.827, 0.497, 13.127], [5.301, 2.472, 15.419], [2.77, 8.927, 15.683], [3.149, 10.505, 18.657], [3.733, 2.788, 16.248], [7.285, 5.145, 16.131], [7.936, 6.498, 17.214], [5.633, 3.505, 13.849], [0.026, 4.781, 11.318], [4.353, 7.195, 15.203], [2.605, 1.873, 13.757], [5.057, 6.106, 13.454], [2.424, 5.574, 18.919], [2.502, 9.033, 17.479]]}, "notes_on_the_results": {"known_limit": "Where our DFT code holds a lanthanide's 4f shell in the core, it uses pslibrary's PAW files with an added f projector. That projector was set by agreement with VASP, so a repeat in VASP isn't wholly independent. "}, "run_times": ["melt and quench of 2 cells with the learned potential PET-MAD, 64 runs (170 atoms): 2,599 to 6,915 s each on 4 vCPUs (AMD EPYC, Intel Xeon).", "r²SCAN relaxation in our DFT code, 128 runs (170 atoms): 125 to 1,267 s each on 16 vCPUs (AMD EPYC, Intel Xeon).", "HSE06 single point in our DFT code, 4 runs (170 atoms): 543 to 1,200 s each on 16 vCPUs (AMD EPYC, Intel Xeon)."]}